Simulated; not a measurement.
{"formula": "C16H14O6", "space_group": "P-1", "property": "electric field gradients and quadrupole couplings", "method": {"name": "r²SCAN+rVV10", "program": "dft", "known_error": "In our tests on 74 crystals, 83 quadrupole couplings of various elements lay typically 10% from the measured ones, and within 25% four times in five, though small ones can be far off."}, "notes": ["The gradients are for atoms at rest. Vzz is the tensor's principal value of largest size. A coupling is the size of eQVzz/h, for the isotope's tabulated quadrupole moment Q (Stone, IAEA, INDC(NDS)-0833, 2021). A site's number counts its element's sites in the structure's order.", "Our tests had no ²H. Where water or a CH₃, NH₃ or NH₄ group turns, a measured coupling is an average, and can be far smaller."], "caution": "Some of these results are doubtful; see the notes after them.", "values": {"sites": {"C1": {"Vzz_1e21_V_per_m2": -4.12, "asymmetry": 0.27}, "C2": {"Vzz_1e21_V_per_m2": 1.71, "asymmetry": 0.65}, "C3": {"Vzz_1e21_V_per_m2": 0.95, "asymmetry": 0.5}, "C4": {"Vzz_1e21_V_per_m2": 4.01, "asymmetry": 0.4}, "C5": {"Vzz_1e21_V_per_m2": 1.17, "asymmetry": 0.42}, "C6": {"Vzz_1e21_V_per_m2": -4.46, "asymmetry": 0.79}, "C7": {"Vzz_1e21_V_per_m2": 3.41, "asymmetry": 0.35}, "C8": {"Vzz_1e21_V_per_m2": 0.9, "asymmetry": 0.32}, "C9": {"Vzz_1e21_V_per_m2": -3.43, "asymmetry": 0.41}, "C10": {"Vzz_1e21_V_per_m2": 4.62, "asymmetry": 0.05}, "C11": {"Vzz_1e21_V_per_m2": 4.63, "asymmetry": 0.19}, "C12": {"Vzz_1e21_V_per_m2": 2.5, "asymmetry": 0.4}, "C13": {"Vzz_1e21_V_per_m2": 1.43, "asymmetry": 0.18}, "C14": {"Vzz_1e21_V_per_m2": 4.31, "asymmetry": 0.05}, "C15": {"Vzz_1e21_V_per_m2": -3.61, "asymmetry": 0.13}, "C16": {"Vzz_1e21_V_per_m2": 2.68, "asymmetry": 0.34}, "H1": {"Vzz_1e21_V_per_m2": 2.45, "asymmetry": 0.17, "isotope": "2H", "quadrupole_coupling_size_MHz": 0.169, "highest_NQR_line_MHz": 0.134}, "H2": {"Vzz_1e21_V_per_m2": 2.79, "asymmetry": 0.03, "isotope": "2H", "quadrupole_coupling_size_MHz": 0.192, "highest_NQR_line_MHz": 0.146}, "H3": {"Vzz_1e21_V_per_m2": 2.75, "asymmetry": 0.05, "isotope": "2H", "quadrupole_coupling_size_MHz": 0.19, "highest_NQR_line_MHz": 0.145}, "H4": {"Vzz_1e21_V_per_m2": 2.76, "asymmetry": 0.09, "isotope": "2H", "quadrupole_coupling_size_MHz": 0.191, "highest_NQR_line_MHz": 0.147}, "H5": {"Vzz_1e21_V_per_m2": 2.8, "asymmetry": 0.04, "isotope": "2H", "quadrupole_coupling_size_MHz": 0.194, "highest_NQR_line_MHz": 0.147}, "H6": {"Vzz_1e21_V_per_m2": 2.96, "asymmetry": 0.08, "isotope": "2H", "quadrupole_coupling_size_MHz": 0.205, "highest_NQR_line_MHz": 0.157}, "H7": {"Vzz_1e21_V_per_m2": 2.5, "asymmetry": 0.04, "isotope": "2H", "quadrupole_coupling_size_MHz": 0.173, "highest_NQR_line_MHz": 0.131}, "H8": {"Vzz_1e21_V_per_m2": 2.63, "asymmetry": 0.09, "isotope": "2H", "quadrupole_coupling_size_MHz": 0.182, "highest_NQR_line_MHz": 0.14}, "H9": {"Vzz_1e21_V_per_m2": 2.76, "asymmetry": 0.05, "isotope": "2H", "quadrupole_coupling_size_MHz": 0.191, "highest_NQR_line_MHz": 0.145}, "H10": {"Vzz_1e21_V_per_m2": 2.67, "asymmetry": 0.08, "isotope": "2H", "quadrupole_coupling_size_MHz": 0.185, "highest_NQR_line_MHz": 0.142}, "H11": {"Vzz_1e21_V_per_m2": 2.88, "asymmetry": 0.09, "isotope": "2H", "quadrupole_coupling_size_MHz": 0.199, "highest_NQR_line_MHz": 0.154}, "H12": {"Vzz_1e21_V_per_m2": 2.7, "asymmetry": 0.08, "isotope": "2H", "quadrupole_coupling_size_MHz": 0.187, "highest_NQR_line_MHz": 0.144}, "H13": {"Vzz_1e21_V_per_m2": 2.78, "asymmetry": 0.08, "isotope": "2H", "quadrupole_coupling_size_MHz": 0.192, "highest_NQR_line_MHz": 0.148}, "H14": {"Vzz_1e21_V_per_m2": 2.67, "asymmetry": 0.09, "isotope": "2H", "quadrupole_coupling_size_MHz": 0.184, "highest_NQR_line_MHz": 0.142}, "O1": {"Vzz_1e21_V_per_m2": 13.5, "asymmetry": 0.47, "Vzz_axis": "at 54° to the line to its nearest atom, an H", "isotope": "17O", "quadrupole_coupling_size_MHz": 8.33, "highest_NQR_line_MHz": 2.4}, "O2": {"Vzz_1e21_V_per_m2": -14.7, "asymmetry": 0.19, "Vzz_axis": "at 88° to its shortest bond (to C)", "isotope": "17O", "quadrupole_coupling_size_MHz": 9.09, "highest_NQR_line_MHz": 2.71}, "O3": {"Vzz_1e21_V_per_m2": 15.4, "asymmetry": 0.43, "Vzz_axis": "at 30° to its shortest bond (to C)", "isotope": "17O", "quadrupole_coupling_size_MHz": 9.52, "highest_NQR_line_MHz": 2.76}, "O4": {"Vzz_1e21_V_per_m2": 17.7, "asymmetry": 0.93, "Vzz_axis": "at 34° to its shortest bond (to C)", "isotope": "17O", "quadrupole_coupling_size_MHz": 11.0, "highest_NQR_line_MHz": 2.93}, "O5": {"Vzz_1e21_V_per_m2": 17.0, "asymmetry": 0.6, "Vzz_axis": "at 30° to its shortest bond (to C)", "isotope": "17O", "quadrupole_coupling_size_MHz": 10.5, "highest_NQR_line_MHz": 2.97}, "O6": {"Vzz_1e21_V_per_m2": -17.9, "asymmetry": 0.26, "Vzz_axis": "at 89° to its shortest bond (to C)", "isotope": "17O", "quadrupole_coupling_size_MHz": 11.1, "highest_NQR_line_MHz": 3.28}}}, "structure": {"cell": {"a": 7.951, "b": 8.59, "c": 10.648, "alpha": 86.24, "beta": 79.1, "gamma": 62.42}, "sites": [["C", "2i", 0.002, 0.3176, 0.4239], ["C", "2i", 0.028, 0.1287, 0.6477], ["C", "2i", 0.0285, 0.5847, 0.6961], ["C", "2i", 0.0427, 0.0138, 0.7547], ["C", "2i", 0.1584, 0.2675, 0.4804], ["C", "2i", 0.1619, 0.77, 0.3942], ["C", "2i", 0.1772, 0.1604, 0.5892], ["C", "2i", 0.2196, 0.9376, 0.8064], ["C", "2i", 0.2366, 0.8328, 0.9154], ["C", "2i", 0.2615, 0.3484, 0.9249], ["C", "2i", 0.3576, 0.0897, 0.6426], ["C", "2i", 0.3736, 0.9745, 0.754], ["C", "2i", 0.4023, 0.7671, 0.9708], ["C", "2i", 0.4571, 0.5111, 0.3375], ["C", "2i", 0.4497, 0.1918, 0.0824], ["C", "2i", 0.463, 0.089, 0.1919], ["H", "2i", -0.0124, 0.8597, 0.9191], ["H", "2i", 0.0283, 0.6663, 0.7705], ["H", "2i", 0.0837, 0.4556, 0.2719], ["H", "2i", 0.1282, 0.3636, 0.9001], ["H", "2i", 0.169, 0.4684, 0.6799], ["H", "2i", 0.2719, 0.3005, 0.4379], ["H", "2i", 0.246, 0.8419, 0.388], ["H", "2i", 0.2474, 0.4769, 0.9469], ["H", "2i", 0.3469, 0.057, 0.2303], ["H", "2i", 0.3812, 0.2834, 0.8457], ["H", "2i", 0.4056, 0.6919, 0.0568], ["H", "2i", 0.4637, 0.4276, 0.4203], ["H", "2i", 0.4649, 0.5715, 0.7482], ["H", "2i", 0.478, 0.4052, 0.6483], ["O", "2i", 0.0941, 0.7952, 0.9697], ["O", "2i", 0.0955, 0.017, 0.1973], ["O", "2i", 0.1393, 0.7257, 0.5283], ["O", "2i", 0.2626, 0.6161, 0.3185], ["O", "2i", 0.2874, 0.2418, 0.035], ["O", "2i", 0.4823, 0.1344, 0.5989]], "relaxed_in": "r²SCAN+rVV10", "starting_structure": "a measured one from the Crystallography Open Database"}, "ground_state": {"method": "r²SCAN+rVV10", "program": "dft", "energy_above_hull_meV_per_atom": 250, "magnetic_order": "none"}, "notes_on_the_results": {"notes": ["By Löwdin's projections, O4's p orbital along the axis of Vzz holds 1.24 electrons, and the two across it 1.74 each on average; O5's p orbital along the axis of Vzz holds 1.25 electrons, and the two across it 1.72 each on average; O6's p orbital along the axis of Vzz holds 1.85 electrons, and the two across it 1.43 each on average. These counts move charge from anions to cations, so they compare only between sites with like neighbours, and to about 0.03 electron. In our tests such counts followed large changes of a gradient, but not always those of about 10%.", "Where the asymmetry is near 1, Vzz's sign and axis say little.", "The remaining notes are on the crystal's structure and ground state.", "Its volume ends 5% smaller than in the measured structure from which it began. The calculation leaves out thermal and zero-point expansion.", "In our tests on crystals of molecules, so narrow a gap in r²SCAN+rVV10 was typically 25 to 40% narrower than HSE06's, which may itself be too narrow."]}, "run_times": {"this_property": ["r²SCAN+rVV10 single point with electric field gradients (72 atoms, 75 k-points): 53 s on 16 vCPUs (Intel Xeon).", "r²SCAN+rVV10 single point (72 atoms, 75 k-points): 1.8 min on 16 vCPUs (Intel Xeon).", "Together these used 43 vCPU-minutes."]}}